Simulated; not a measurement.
{"formula": "Ag2CdO4", "space_group": "I4_1/amd", "property": "elastic stiffness", "method": {"name": "r²SCAN, from the stresses under strains of about 1% with the atoms relaxed, at 0 K", "program": "dft", "known_error": "In our tests of r²SCAN on semiconductors and insulators without moments, the bulk modulus was typically 6% from the measured one (167 crystals), and the shear modulus 4%, mostly too high (57)."}, "notes": ["The constants are the independent ones, in Voigt's notation, with x along a and y in the plane of a and b.", "The remaining notes are on the crystal's structure and ground state.", "The gap of an oxide of Zn, Cd, In or tetravalent Sn in r²SCAN is often half the real one."], "caution": "Some of these results are doubtful; see the notes after them.", "values": {"bulk_modulus_GPa": null, "shear_modulus_GPa": null, "young_modulus_GPa": null, "poisson_ratio": null, "elastically_stable": null, "elastic_constants_GPa": {"C11": 149, "C12": 38.7, "C13": 40.5, "C33": 76.0, "C44": 12.4, "C66": 0.3}, "density_g_per_cm3": 6.47}, "structure": {"origin_choice": 2, "cell": {"a": 5.91, "c": 11.531}, "sites": [["Ag", "8c", 0, 0, 0], ["Cd", "4b", 0, 0.25, 0.375], ["O", "16h", 0, 0.02, 0.7554]], "relaxed_in": "r²SCAN", "starting_structure": "a calculated one from the Materials Project"}, "ground_state": {"method": "r²SCAN", "program": "dft", "energy_above_hull_meV_per_atom": 117, "magnetic_order": "none"}, "notes_on_the_results": {"notes": ["Hill's mean would give a bulk modulus of 65.0 GPa and a shear modulus of 11.7 GPa. Those may be far off, and don't count as results, since the strain ε₆ costs too little to tell whether the crystal is mechanically stable.", "The remaining notes are on the crystal's structure and ground state.", "The crystal lies 117 meV per atom above another structure of this formula, one built by analogy with a form of Cu₂CdO₄, in space group I4_1/a."]}, "run_times": {"this_property": ["r²SCAN relaxation in a fixed cell for the elastic constants, 2 runs (14 atoms, 245 k-points, 4 steps): 15 to 31 s each on 16 vCPUs.", "r²SCAN relaxation in a fixed cell for the elastic constants, 3 runs (14 atoms, 245 k-points): from 10 s (1 step) to 29 s (3 steps) on 4 vCPUs (Intel Xeon 6975P-C), summing to 60 s.", "Together these used 16 vCPU-minutes."]}}